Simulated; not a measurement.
{"formula": "Zn2Co3O8", "space_group": "P6_3mc", "property": "effective masses", "method": {"name": "r²SCAN+U without spin–orbit coupling or phonons, as the bare bands' conductivity masses, averaged over each edge's carriers at 300 K", "program": "The DFT code and BoltzTraP2 26.3.1"}, "notes": ["A carrier's mass is the harmonic mean over directions.", "The distance to the next band is the least at one k-point, among the states within 0.1 eV of the edge.", "The masses are averaged over magnetic domains.", "The moments are held in their order, which a real crystal may have lost at 300 K. Another order, even of nearly the same energy, can halve or double a heavy mass.", "Values are capped at 50 mₑ. A heavier mass is only rough, and the interpolation's noise can make it far too light.", "These masses can depend strongly on the U, and with the same U two codes differed by a quarter in one of our tests. Real carriers in such a crystal may hop as small polarons, which are left out.", "The remaining notes are on the crystal's structure and ground state.", "In our tests on oxides, the gap in r²SCAN with a U missed measured ones by 0.5 eV on average, and was about as often too wide as too narrow.", "r²SCAN+U can choose the wrong magnetic order, or give one to a crystal that really has none."], "caution": "Some of these results are doubtful; see the notes after them.", "structure": {"cell": {"a": 5.644, "c": 9.217}, "sites": [["Zn", "2b", "1/3", "2/3", 0], ["Zn", "2b", "1/3", "2/3", 0.3957], ["Co", "6c", 0.1639, 0.8361, 0.6812], ["O", "2a", 0, 0, 0.0746], ["O", "2b", "1/3", "2/3", 0.7886], ["O", "6c", 0.1569, 0.8431, 0.2805], ["O", "6c", 0.4815, 0.5185, 0.5659]], "relaxed_in": "r²SCAN+U (U = 2.3 eV on Co)", "starting_structure": "a calculated one from the Materials Project"}, "values": {"electron_mass_mₑ": 11, "electron_masses_by_direction_mₑ": {"in the ab plane": 7.4, "along c": "over 50"}, "electron_density_of_states_mass_mₑ": 19, "effective_density_of_conduction_states_at_300_K_per_cm3": 2.1e+21, "distance_to_the_next_conduction_band_of_its_spin_eV": 0.0, "hole_mass_mₑ": 9.7, "hole_masses_by_direction_mₑ": {"in the ab plane": 8.2, "along c": 15}, "hole_density_of_states_mass_mₑ": 9.8, "effective_density_of_valence_states_at_300_K_per_cm3": 7.7e+20, "distance_to_the_next_valence_band_of_its_spin_eV": 0.0}, "ground_state": {"method": "r²SCAN+U", "program": "dft", "energy_above_hull_meV_per_atom": 112, "magnetic_order": "antiferromagnetic"}, "notes_on_the_results": {"notes": ["Electrons: 7.43 mₑ in the ab plane and 210 along c, with a harmonic mean of 11.0. Their density-of-states mass, with all bands and valleys, is 18.9 mₑ. At the edge's own wavevector, the next band of its spin lies 0.02 eV higher. Among the states within 0.1 eV of the edge, that vertical distance falls to zero.", "The gap of these bands, 1.34 eV, is well under HSE06's, 2.32, but HSE06 can overstate the gaps of such compounds, so either may be the nearer.", "The magnetic cell is twice as large as the crystal's primitive cell. That folds the bands, so the next band can be the same one, brought from another wavevector.", "The remaining notes are on the crystal's structure and ground state.", "The crystal's relaxation began in space group P1 with 26 atoms in the primitive cell, and ended within 0.03 Å of the higher symmetry of space group P6_3mc.", "Learned potentials relaxed some other structures of this formula and put them higher, and DFT didn't calculate them, so one may still be lower."], "on_the_method": {"known_error": "We have no test on magnets or on bands as narrow as its electrons' and holes', whose masses depend strongly on the functional and the U, and whose real carriers often hop as small polarons."}}, "run_times": {"this_property": ["r²SCAN+U single point with band energies, 10 runs (52 atoms, 96 k-points, spin-polarised): from 2.5 min (bands at 1 k-point) to 15 min (bands at 160 k-points) on 16 vCPUs (Intel Xeon), summing to 89 min.", "BoltzTraP2, band interpolation and Boltzmann transport (52 atoms, 34 bands, 580 irreducible k-points): 14 s on 4 vCPUs (AMD EPYC).", "Together these used 24 vCPU-hours."]}}